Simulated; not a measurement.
{"formula": "C2H6ClCuN7", "space_group": "P2_1/c", "property": "vacancy", "of": {"defect": "Cl vacancy", "charge": 0}, "method": {"name": "r²SCAN+rVV10 supercell, relaxed in a fixed cell", "program": "dft", "known_error": "In 25 pure metals the vacancy's energy was 0.3 eV from the measured one on average and up to 1.1 eV off, and five vacancies other than O's in compounds with a gap were 0.2 to 1.1 eV too low; no alloy or metallic compound was checked, and of magnetic compounds only two oxides, whose O vacancies were 0.3 and 0.9 eV too high."}, "notes": ["It is in an antiferromagnetic supercell of 136 atoms that repeats every 10.8 Å.", "In the compound the chemical potential of Cl is at most its element's, and wherever it is lower, the vacancy costs less by as much.", "Only the neutral defect was calculated, though in a crystal with a gap a charged one may cost less.", "The remaining notes are on the crystal's structure and ground state.", "r²SCAN makes azides too stable beside N₂. So an azide can seem stable though the real one would release energy by giving off N₂.", "Without a U, the gap in r²SCAN+rVV10 of a compound with moments on an open d shell can be several times too narrow.", "r²SCAN+rVV10 can choose the wrong magnetic order, or give one to a crystal that really has none."], "values": {"formation_energy_with_its_atom_put_in_its_element_eV": 2.61, "the_same_with_no_atom_moved_eV": 2.96, "element_as": "Cl₂ molecules", "change_of_net_moment_muB": 1.0}, "structure": {"cell": {"a": 5.421, "b": 11.106, "c": 12.211, "beta": 107.19}, "sites": [["Cu", "4e", 0.2469, 0.0697, 0.0067], ["C", "4e", 0.2141, 0.1317, 0.5433], ["C", "4e", 0.4261, 0.1799, 0.4994], ["N", "4e", 0.1244, 0.5613, 0.5928], ["N", "4e", 0.1712, 0.5422, 0.6946], ["N", "4e", 0.2205, 0.5253, 0.7911], ["N", "4e", 0.2504, 0.6671, 0.2114], ["N", "4e", 0.3423, 0.2127, 0.9272], ["N", "4e", 0.3265, 0.6139, 0.2962], ["N", "4e", 0.3987, 0.5583, 0.3837], ["H", "4e", 0.0379, 0.1145, 0.4741], ["H", "4e", 0.1914, 0.235, 0.8577], ["H", "4e", 0.2763, 0.0513, 0.5951], ["H", "4e", 0.4035, 0.7026, 0.9304], ["H", "4e", 0.4899, 0.1855, 0.897], ["H", "4e", 0.4791, 0.1082, 0.4491], ["Cl", "4e", 0.1254, 0.2394, 0.6367]], "relaxed_in": "r²SCAN+rVV10", "starting_structure": "a measured one from the Crystallography Open Database"}, "ground_state": {"method": "r²SCAN+rVV10", "program": "dft", "energy_above_hull_meV_per_atom": 399, "magnetic_order": "antiferromagnetic"}, "notes_on_the_results": {"notes": ["Relaxing moves the nearest atom, C, by 0.53 Å inwards. The distances that shorten by 0.4 Å or more, to under 3.6 Å, are 1 Cu–H from 3.67 to 3.15 Å, 1 C–N from 3.89 to 3.36 Å, 1 C–N from 4.15 to 3.56 Å, 1 C–N from 3.99 to 3.59 Å, 1 C–H from 3.50 to 3.08 Å, 1 H–N from 3.39 to 2.96 Å and 11 more, which may include new bonds. Further out, 2 H move by 1.0 to 1.2 Å.", "The crystal's gap in r²SCAN+rVV10 is 1.12 eV, and the vacancy leaves no level deep in it, and no free electrons or holes. Its filled levels lie in the valence band or near it, so any electrons that it frees lie that low, which doesn't rule out a deep donor.", "A learned potential (PET-OMat) gave DFT its first guess. It also pushed the atoms around this vacancy to look for other minima, and the lowest that it reached in that way led DFT to the same energy as another starting structure. From the undistorted crystal, DFT reached the same energy.", "The remaining notes are on the crystal's structure and ground state.", "Its volume ends 8% smaller than in the measured structure from which it began. The calculation leaves out thermal and zero-point expansion."]}, "run_times": {"this_property": ["The learned potential PET-OMat, relaxations of a supercell with a vacancy (135 atoms, 1 defect position): 17 min on 16 vCPUs (AMD EPYC).", "r²SCAN+rVV10 relaxation in a fixed cell, 4 runs (6 k-points, spin-polarised): from 92 s (136 atoms, 9 steps) to 2.5 min (135 atoms, 13 steps) on 16 vCPUs (AMD EPYC), summing to 7.6 min.", "r²SCAN+rVV10 single point, 4 runs (spin-polarised): from 24 s (136 atoms, 6 k-points) to 63 s (135 atoms, 12 k-points) on 16 vCPUs (AMD EPYC), summing to 2.8 min.", "Together these used 7.3 vCPU-hours.", "Its runs, timed or not, include those on the perfect crystal, but not any shared ones behind its element's energy."]}}